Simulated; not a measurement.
{"formula": "Bi2SeS2", "space_group": "Immm", "property": "electric field gradients and quadrupole couplings", "method": {"name": "r²SCAN+rVV10", "program": "dft", "known_error": "In our tests on 74 crystals, 83 quadrupole couplings of various elements lay typically 10% from the measured ones, and within 25% four times in five, though small ones can be far off."}, "notes": ["The gradients are for atoms at rest. Vzz is the tensor's principal value of largest size. A coupling is the size of eQVzz/h, for the isotope's tabulated quadrupole moment Q (Stone, IAEA, INDC(NDS)-0833, 2021, and for Bi arXiv:2503.19488). The gradients are calculated with harder PAW data than usual, which can change the gradients at elements other than Bi by about a tenth.", "Spin–orbit coupling is left out, which can move the gradients at and beside Bi. In our tests it moved some heavy elements' by next to nothing, and Bi's in Bi₂Se₃ by over half.", "The remaining notes are on the crystal's structure and ground state.", "The ground state's two gaps alone don't show whether spin–orbit coupling has inverted the bands.", "Without spin–orbit coupling, the gap in r²SCAN+rVV10 of a compound of Pb, Bi or Po can be far wider than the real one, as it is in PbTe and Bi₂Te₃.", "With spin–orbit coupling a gap in r²SCAN+rVV10 is usually too narrow, unless the bands are inverted, so it needn't be nearer the real one than the gap without."], "values": {"sites": {"Bi": {"Vzz_1e21_V_per_m2": 14.4, "asymmetry": 0.01, "Vzz_axis": "along b (towards a neighbouring S)", "isotope": "209Bi", "quadrupole_coupling_size_MHz": 147, "highest_NQR_line_MHz": 24.5}, "Se": {"Vzz_1e21_V_per_m2": -27.1, "asymmetry": 0.11}, "S": {"Vzz_1e21_V_per_m2": 4.56, "asymmetry": 0.33, "isotope": "33S", "quadrupole_coupling_size_MHz": 7.65, "highest_NQR_line_MHz": 3.89}}}, "structure": {"cell": {"a": 4.084, "b": 5.56, "c": 12.974}, "sites": [["Bi", "4i", 0, 0, 0.1607], ["Se", "2b", 0, 0.5, 0.5], ["S", "4j", 0.5, 0, 0.3082]], "relaxed_in": "r²SCAN+rVV10", "starting_structure": "a calculated one from the Open Quantum Materials Database"}, "ground_state": {"method": "r²SCAN+rVV10", "program": "dft", "energy_above_hull_meV_per_atom": 81, "magnetic_order": "none"}, "notes_on_the_results": {"notes": ["By Löwdin's projections, Bi's p orbital along the axis of Vzz holds 0.70 electrons, and the two across it 0.74 each on average. These counts move charge from anions to cations, so they compare only between sites with like neighbours, and to about 0.03 electron. In our tests an imbalance of under 0.2 electron followed the gradient poorly.", "The remaining notes are on the crystal's structure and ground state.", "The crystal's relaxation began in space group Pnnm with 10 atoms in the primitive cell, and ended within 0.03 Å of the higher symmetry of space group Immm.", "Another structure of this formula, one built by analogy with a form of Bi₂Te₂Se, in space group R-3m, lies 39 meV per atom below the crystal."]}, "run_times": {"this_property": ["r²SCAN+rVV10 single point with electric field gradients (5 atoms, 243 k-points, 800 eV cutoff): 36 s on 4 vCPUs (AMD EPYC).", "r²SCAN+rVV10 single point (5 atoms, 243 k-points): 14 s on 4 vCPUs (AMD EPYC).", "Together these used 3.3 vCPU-minutes."]}}